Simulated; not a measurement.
{"material": "amorphous SiO₂/largely crystalline HfO₂ with an oxide layer of 75% Y and 25% W", "family": "dipole layers between amorphous silica and largely crystalline hafnia", "design": {"dopant": "Y", "codopant": "W", "share": 25}, "added_cations_1e14_per_cm2": {"W": 1.81, "Y": 5.44}, "method": "Learned potentials made this structure. NEP89 quenched the two films, and PET-MAD relaxed them, and then, with every mass set to 25 u, melted the middle of the stack at 5000 K, held it at 3200 K for 4.5 ps, cooled it to 1400 K in 9 ps and then to 100 K, and relaxed it. r²SCAN at 500 eV (PAW, Γ point, dipole correction) then relaxed it for up to 12 steps, towards 0.12 eV/Å. Atoms tagged 0 stayed where the potentials put them, and those tagged 2 moved as one body. The undoped stacks' and crystalline oxides' values were calculated beforehand in the DFT code, with the same PAW files. A threshold shift is the vacuum step of a blank, which is the same stack with a layer of HfO₂, less this stack's.", "check_against_measurements": "This method missed its check: for six elements, differences between mean shifts were 0.32 V off, where 0.25 was allowed and predicting no change gives 0.44. That supports a large change's direction, and not its size. The other quantities are unchecked. No measured shift was compared for W. Measured with Y alone, in other stacks: −0.14 V for 0.1 nm of its oxide, and −0.22 V for 0.7 nm (Zheng et al., IEEE Transactions on Electron Devices, 2022).", "limits": "There is no silicon channel, gate metal or fixed charge, and the layer was put at the interface by hand. The potentials have no explicit long-range electrostatics. PET-MAD's energies favour large dipoles more than r²SCAN's do, so it probably exaggerates differences between layers. The slab's free faces can set its gap. The melt's height is fixed by an assumed volume for each oxide, which the added thickness mostly repeats.", "note": "This is one small glass. Its step scatters from glass to glass by 0.6 to 1.2 V, depending on the layer, so only the mean of many is a prediction. A state's shares are as the DFT code divides it among the atoms, and another division would give other shares.", "zero_of_the_shifts": "The blank only adds HfO₂ to HfO₂, which should shift nothing, yet its vacuum step lies 0.26 ± 0.05 V from that of the stack with no layer, for an unknown cause. So the zero of these shifts is unsure by about that much, and those from the blank were mostly more negative than the measured ones.", "threshold_shift_of_all_cells_V": {"mean": -0.401, "standard_error": 0.072, "cells": 128, "mean_from_the_stack_with_no_layer": -0.137}, "r2SCAN": {"vacuum_step_hafnia_less_silica_eV": -1.172, "slab_gap_eV": 3.783, "highest_filled_state_shares": {"O": 0.94, "Si": 0.0, "Hf": 0.03, "Y": 0.03, "W": 0.0}, "lowest_empty_state_shares": {"O": 0.39, "Si": 0.0, "Hf": 0.03, "Y": 0.04, "W": 0.53}, "threshold_shift_V": 0.424, "largest_force_left_eV_per_angstrom": 0.215, "dopants": {"W": {"effective_coordination_number": 4.23, "oxygen_bond_angstrom": 1.819, "share_of_its_oxygens_on_Si": 0.0, "share_of_its_oxygens_on_Hf": 0.33}, "Y": {"effective_coordination_number": 5.44, "oxygen_bond_angstrom": 2.273, "share_of_its_oxygens_on_Si": 0.2, "share_of_its_oxygens_on_Hf": 0.52}}, "Si_O_Si_bridges": 46, "oxygens_on_one_Si": 4, "O_O_bonds": 0}, "structure_from_the_learned_potentials": {"cell_angstrom": [10.5, 10.5, 29.0], "elements": "O Si Si O Si Si O O O O O O O O Si Si O Si O O Si O Si O O O O O O O O O Si Si Si Si O Si O O O O O O O O O Si Si Si O O Si O Si Si Si O O Si O Si O O O O O O O O Si O O O O Hf O Hf Hf O O Hf O O Hf O O O O O O O O O Hf O O O O Hf Hf O Hf Hf Hf O O Hf O Hf O O Hf Hf Hf O Hf O Hf Hf O Hf O O O O O O O O O O O O Hf O O Hf O O Hf Hf O O Y W O Y O O O O O O O O O Y O O W O O Y O Y Y", "tags": "00111101010010011110101010000111100000111001111110000100010111100000100121211221211121122222111212121221122221222221121211111112212111122221121211111111111111111111111", "positions_angstrom": [[3.792, 8.636, 7.395], [7.759, 6.128, 5.662], [9.9, 1.284, 9.268], [5.98, 9.15, 11.937], [0.153, 8.72, 8.751], [2.288, 9.54, 10.718], [2.529, 9.743, 5.466], [4.041, 5.185, 9.609], [0.84, 8.974, 7.269], [9.715, 7.373, 8.736], [9.82, 1.981, 7.797], [0.315, 0.647, 5.777], [1.196, 8.56, 10.01], [5.934, 2.507, 5.371], [5.158, 8.145, 8.136], [6.075, 0.283, 11.628], [7.944, 3.472, 11.611], [3.228, 1.029, 8.793], [4.197, 4.261, 12.095], [5.305, 6.587, 7.754], [1.805, 1.888, 11.065], [7.894, 6.068, 7.273], [4.813, 5.316, 11.052], [7.062, 10.428, 5.326], [6.55, 3.04, 9.378], [6.581, 5.103, 5.214], [7.075, 1.338, 7.523], [5.059, 8.904, 5.088], [7.426, 7.683, 5.253], [5.115, 8.245, 9.714], [3.298, 8.738, 11.67], [6.155, 0.53, 10.023], [7.424, 4.122, 10.229], [0.003, 4.905, 5.8], [1.467, 10.311, 6.55], [2.9, 5.617, 5.595], [6.392, 8.9, 7.393], [5.436, 4.038, 5.679], [2.31, 4.731, 14.136], [4.75, 6.731, 11.838], [8.714, 1.443, 10.348], [0.161, 3.307, 5.647], [8.515, 2.015, 5.474], [6.378, 5.247, 10.687], [1.687, 0.319, 11.528], [0.551, 2.108, 10.072], [3.019, 2.119, 9.989], [8.533, 1.978, 11.904], [6.107, 1.592, 8.79], [7.073, 1.446, 5.905], [10.377, 5.223, 7.399], [4.625, 1.343, 8.103], [3.629, 8.592, 5.759], [8.644, 4.88, 9.435], [6.535, 8.962, 5.754], [9.963, 1.967, 6.177], [4.356, 5.309, 8.018], [1.948, 2.898, 12.352], [9.2, 5.596, 5.079], [3.195, 3.679, 13.234], [3.227, 10.112, 9.543], [4.796, 8.237, 11.294], [9.962, 10.168, 9.053], [1.372, 5.433, 5.127], [4.016, 4.548, 5.008], [2.956, 5.472, 7.22], [5.168, 4.098, 7.294], [2.117, 0.875, 7.624], [9.679, 2.116, 13.0], [3.246, 7.139, 5.187], [9.157, 5.873, 8.252], [7.372, 0.918, 12.436], [4.255, 7.453, 23.992], [2.565, 4.121, 18.327], [0.757, 10.267, 23.948], [5.929, 0.049, 19.791], [4.158, 9.189, 20.122], [0.757, 3.648, 22.458], [4.257, 8.899, 22.47], [9.346, 3.802, 18.512], [6.009, 5.062, 21.976], [2.471, 5.354, 19.927], [0.736, 6.473, 20.065], [9.496, 9.16, 18.319], [4.256, 3.647, 22.46], [0.784, 9.189, 20.281], [2.729, 1.411, 17.965], [6.009, 10.312, 21.986], [0.756, 5.013, 23.932], [7.754, 10.267, 23.947], [7.759, 5.014, 23.933], [2.507, 5.061, 21.977], [6.103, 6.633, 18.22], [2.548, 6.824, 18.428], [2.429, 0.119, 19.807], [7.754, 2.209, 23.988], [7.878, 4.942, 16.639], [7.754, 7.454, 23.991], [2.101, 9.529, 18.003], [6.006, 6.309, 23.562], [7.79, 7.807, 18.672], [4.254, 2.207, 23.991], [0.757, 8.901, 22.473], [7.74, 2.564, 18.733], [9.635, 5.974, 16.158], [2.507, 2.533, 22.175], [9.507, 7.786, 22.181], [7.756, 8.9, 22.471], [9.505, 10.313, 21.991], [6.075, 5.291, 19.885], [6.006, 7.786, 22.18], [2.506, 10.314, 21.988], [9.506, 6.308, 23.563], [9.505, 1.066, 23.572], [2.506, 6.309, 23.562], [4.172, 1.226, 20.018], [9.55, 5.214, 19.918], [0.756, 2.209, 23.987], [9.513, 0.04, 19.83], [6.006, 1.062, 23.569], [4.35, 6.393, 20.074], [0.717, 7.825, 18.502], [4.831, 0.907, 12.388], [5.961, 1.485, 18.271], [0.793, 3.975, 20.32], [6.078, 9.151, 18.256], [7.751, 1.142, 20.146], [9.505, 2.534, 22.177], [4.26, 10.265, 23.944], [6.184, 3.946, 18.272], [4.257, 5.013, 23.933], [4.341, 3.876, 20.258], [0.779, 7.144, 16.542], [0.685, 1.192, 19.695], [4.4, 7.778, 18.539], [9.507, 5.061, 21.975], [6.004, 2.534, 22.176], [7.755, 3.648, 22.458], [2.507, 7.787, 22.18], [7.774, 6.399, 20.156], [4.297, 2.776, 18.56], [2.506, 1.064, 23.57], [7.747, 9.129, 20.284], [0.756, 7.453, 23.992], [0.305, 3.606, 14.211], [6.188, 4.465, 16.151], [5.899, 5.816, 15.037], [6.068, 8.05, 15.694], [8.116, 7.871, 16.471], [3.888, 2.703, 14.258], [1.193, 1.881, 15.986], [4.404, 4.183, 16.688], [6.539, 2.952, 15.311], [0.535, 9.892, 15.849], [3.394, 0.037, 15.438], [7.679, 3.86, 20.378], [9.656, 5.386, 14.335], [2.559, 5.638, 16.328], [6.775, 10.09, 15.349], [4.144, 7.555, 16.542], [1.974, 0.291, 16.435], [0.525, 4.476, 16.409], [9.484, 6.583, 18.334], [8.78, 10.062, 16.312], [9.045, 1.197, 17.863], [5.323, 1.177, 14.435], [0.738, 2.871, 18.089]]}, "structure_after_r2SCAN": {"cell_angstrom": [10.5, 10.5, 29.0], "elements": "O Si Si O Si Si O O O O O O O O Si Si O Si O O Si O Si O O O O O O O O O Si Si Si Si O Si O O O O O O O O O Si Si Si O O Si O Si Si Si O O Si O Si O O O O O O O O Si O O O O Hf O Hf Hf O O Hf O O Hf O O O O O O O O O Hf O O O O Hf Hf O Hf Hf Hf O O Hf O Hf O O Hf Hf Hf O Hf O Hf Hf O Hf O O O O O O O O O O O O Hf O O Hf O O Hf Hf O O Y W O Y O O O O O O O O O Y O O W O O Y O Y Y", "tags": "00111101010010011110101010000111100000111001111110000100010111100000100121211221211121122222111212121221122221222221121211111112212111122221121211111111111111111111111", "positions_angstrom": [[3.792, 8.636, 7.395], [7.759, 6.128, 5.662], [9.83, 1.241, 9.239], [5.771, 9.166, 12.036], [0.122, 8.701, 8.719], [2.238, 9.501, 10.676], [2.529, 9.743, 5.466], [4.041, 5.153, 9.59], [0.84, 8.974, 7.269], [9.676, 7.374, 8.723], [9.82, 1.981, 7.797], [0.315, 0.647, 5.777], [1.164, 8.527, 9.96], [5.934, 2.507, 5.371], [5.158, 8.145, 8.136], [5.869, 0.297, 11.534], [8.087, 3.459, 11.56], [3.231, 1.0, 8.774], [4.228, 4.126, 11.996], [5.305, 6.587, 7.754], [1.748, 1.827, 10.978], [7.894, 6.068, 7.273], [4.818, 5.251, 11.019], [7.062, 10.428, 5.326], [6.544, 2.982, 9.439], [6.581, 5.103, 5.214], [7.075, 1.338, 7.523], [5.059, 8.904, 5.088], [7.426, 7.683, 5.253], [5.137, 8.238, 9.723], [3.193, 8.631, 11.622], [6.1, 0.404, 9.937], [7.449, 4.103, 10.22], [0.003, 4.905, 5.8], [1.467, 10.311, 6.55], [2.9, 5.617, 5.595], [6.392, 8.9, 7.393], [5.436, 4.038, 5.679], [2.074, 5.002, 13.439], [4.673, 6.664, 11.788], [8.618, 1.334, 10.295], [0.161, 3.307, 5.647], [8.515, 2.015, 5.474], [6.39, 5.204, 10.698], [1.633, 0.274, 11.47], [0.441, 2.071, 10.08], [2.942, 2.108, 9.914], [8.425, 1.88, 11.832], [6.103, 1.558, 8.785], [7.073, 1.446, 5.905], [10.377, 5.223, 7.399], [4.625, 1.343, 8.103], [3.629, 8.592, 5.759], [8.645, 4.86, 9.411], [6.535, 8.962, 5.754], [9.963, 1.967, 6.177], [4.356, 5.309, 8.018], [1.847, 2.867, 12.206], [9.2, 5.596, 5.079], [3.026, 3.764, 13.037], [3.223, 10.088, 9.541], [4.699, 8.169, 11.266], [9.921, 10.138, 9.012], [1.372, 5.433, 5.127], [4.016, 4.548, 5.008], [2.956, 5.472, 7.22], [5.168, 4.098, 7.294], [2.117, 0.875, 7.624], [9.478, 1.839, 13.034], [3.246, 7.139, 5.187], [9.157, 5.873, 8.252], [7.139, 0.982, 12.298], [4.043, 7.754, 22.954], [2.505, 4.418, 17.262], [0.546, 10.568, 22.909], [5.737, 0.342, 18.76], [3.938, 9.501, 19.076], [0.545, 3.949, 21.419], [4.046, 9.2, 21.432], [9.183, 4.02, 17.63], [5.797, 5.364, 20.937], [2.307, 5.65, 18.885], [0.554, 6.762, 19.07], [9.324, 9.518, 17.285], [4.044, 3.948, 21.421], [0.58, 9.491, 19.269], [2.538, 1.688, 17.073], [5.797, 10.613, 20.947], [0.544, 5.314, 22.894], [7.543, 10.568, 22.908], [7.547, 5.315, 22.894], [2.295, 5.362, 20.938], [5.925, 6.925, 17.129], [2.341, 7.162, 17.424], [2.213, 0.417, 18.827], [7.542, 2.51, 22.95], [7.78, 5.314, 15.964], [7.542, 7.755, 22.953], [1.867, 9.842, 17.022], [5.794, 6.61, 22.524], [7.603, 8.141, 17.618], [4.043, 2.508, 22.952], [0.545, 9.202, 21.434], [7.507, 2.914, 17.651], [9.353, 6.432, 15.173], [2.296, 2.834, 21.137], [9.295, 8.087, 21.142], [7.545, 9.201, 21.433], [9.294, 10.614, 20.952], [5.866, 5.596, 18.841], [5.794, 8.087, 21.141], [2.294, 10.615, 20.95], [9.294, 6.609, 22.524], [9.293, 1.367, 22.533], [2.294, 6.61, 22.524], [4.007, 1.535, 19.104], [9.351, 5.538, 18.894], [0.545, 2.51, 22.949], [9.279, 0.396, 18.784], [5.794, 1.363, 22.531], [4.167, 6.708, 19.029], [0.511, 8.156, 17.546], [4.614, 1.023, 12.153], [5.688, 1.742, 17.179], [0.65, 4.286, 19.277], [5.876, 9.431, 17.268], [7.508, 1.492, 19.068], [9.294, 2.835, 21.138], [4.049, 10.566, 22.906], [5.826, 4.227, 17.248], [4.046, 5.314, 22.894], [4.106, 4.191, 19.293], [0.521, 7.566, 15.546], [0.471, 1.496, 18.728], [4.22, 8.092, 17.489], [9.296, 5.362, 20.937], [5.793, 2.835, 21.138], [7.544, 3.949, 21.42], [2.295, 8.088, 21.142], [7.554, 6.721, 19.105], [4.067, 2.999, 17.663], [2.295, 1.365, 22.532], [7.553, 9.464, 19.24], [0.545, 7.754, 22.953], [0.033, 3.868, 13.591], [6.096, 5.119, 15.214], [6.259, 6.424, 14.022], [5.886, 8.568, 14.652], [7.992, 8.228, 15.437], [3.557, 2.953, 14.276], [0.958, 2.156, 15.145], [4.327, 5.263, 15.509], [6.359, 3.554, 14.402], [0.525, 10.136, 14.726], [3.341, 0.271, 14.647], [7.411, 4.167, 19.325], [9.438, 5.665, 13.419], [2.297, 6.164, 15.338], [6.678, 10.56, 14.734], [3.955, 8.03, 15.51], [1.828, 0.563, 15.48], [0.241, 4.879, 15.58], [9.31, 6.943, 17.37], [8.778, 10.482, 15.232], [8.835, 1.526, 16.839], [5.24, 1.623, 14.142], [0.6, 3.2, 17.144]]}, "run_times": ["melt and quench of 2 cells with the learned potential PET-MAD, 64 runs (167 atoms): 2,083 to 6,681 s each on 4 vCPUs (AMD EPYC, Intel Xeon).", "r²SCAN relaxation, 128 runs (167 atoms): 107 to 625 s each on 16 vCPUs (AMD EPYC, Intel Xeon).", "HSE06 single point, 4 runs (167 atoms): 434 to 575 s each on 16 vCPUs (AMD EPYC)."]}